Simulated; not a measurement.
{"formula": "K2PtU3O12", "space_group": "R-3m", "property": "spin–orbit splittings at the band edges", "method": {"name": "r²SCAN with spin–orbit coupling", "program": "dft", "known_error": "In our tests on 11 semiconductors with no atom heavier than tellurium, r²SCAN's split-off energies were typically 5% under the measured ones (in Carrier and Wei, arXiv:cond-mat/0403409), while its gaps are usually too narrow, and its spin splittings have had only one test against measurement (Sakano et al., arXiv:1205.3005)."}, "notes": ["The bands, and so the gap, were made self-consistent with spin–orbit coupling, with no atom moved.", "The crystal has an inversion, which with time reversal keeps every level twofold, so no band's spins are split.", "Coordinates of k are in the reciprocal axes of the conventional cell.", "The remaining notes are on the crystal's structure and ground state.", "Where empty 5f levels set the gap, that in r²SCAN can be far narrower than a hybrid functional's, and we haven't tested it against measurement.", "With spin–orbit coupling a gap in r²SCAN is usually too narrow, so it needn't be nearer the real one than the gap without."], "structure": {"cell": {"a": 7.882, "c": 17.933}, "sites": [["K", "6c", 0, 0, 0.3443], ["Pt", "3a", 0, 0, 0], ["U", "9d", 0.5, 0, 0.5], ["O", "18h", 0.1212, 0.8788, 0.9394], ["O", "18h", 0.124, 0.876, 0.1968]], "relaxed_in": "r²SCAN", "starting_structure": "a calculated one from the Alexandria database"}, "values": {"r²SCAN_gap_without_the_coupling_eV": 1.45, "r²SCAN_gap_with_the_coupling_eV": 1.24, "valence_top_at": "zone-boundary point k = (0, 0, 1.5)", "conduction_bottom_at": "Γ", "valence_spin_splitting_meV": 0, "valence_spin_splitting_coefficient_α_eV_Å": 0, "conduction_spin_splitting_meV": 0, "conduction_spin_splitting_coefficient_α_eV_Å": 0}, "ground_state": {"method": "r²SCAN", "program": "dft", "energy_above_hull_meV_per_atom": 73, "magnetic_order": "none"}, "notes_on_the_results": {"notes": ["Without the coupling, the valence edge at the zone-boundary point k = (0, 0, 1.5) has three levels within 502 meV. With it, the second pair of levels there lies 425 meV lower than the first, and the third 729 meV lower. The closest fit to one threefold level has a split-off energy of 385 meV. That doesn't count as a value, since levels so far apart may be unrelated, and fit by chance.", "Without the coupling, the conduction edge at Γ has three levels within 199 meV. With it, the second pair of levels there lies 228 meV higher than the first, and the third 287 meV higher. The closest fit to one threefold level has a split-off energy of 167 meV. That doesn't count as a value, since they may be unrelated f levels of U."]}, "run_times": {"this_property": ["r²SCAN+SOC single point with band energies (18 atoms, 3×3×3 k-mesh, with a search for the band edges over many further k-points): 11 s on 16 vCPUs (Intel Xeon)."]}}